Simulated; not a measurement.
{"formula": "NiRhCu2", "space_group": "P4mm", "property": "Bader charges", "method": {"name": "r²SCAN, with Bader's analysis of the density", "program": "our DFT code", "known_error": "In our tests on over 100 crystals, our DFT code's and VASP's mean charges of an element differed by 0.01 e in the median, and by about 0.3 e at most, in perchlorates, where our DFT code's match a calculation with all the electrons."}, "notes": ["Sites are numbered by element in the order of the structure's list, and are given only where an element's atoms differ by 0.05 e or more.", "A Bader charge is not an oxidation state: in a salt it's usually smaller, and in an alloy it also counts how the atoms share the space.", "Our own script averages the atoms' charges, and gives any maximum of the density on a bond between two like atoms of a non-metal or metalloid to those atoms.", "Electrons between the atoms, as in an electride, count as an atom's unless the density has a maximum there.", "The remaining notes are on the crystal's structure and ground state.", "r²SCAN can give a metal moments that are too large, or that the real one lacks, and can choose the wrong order."], "caution": "The crystal's structure or ground state is in some doubt; see the notes after the results.", "values": {"mean_charges_e": {"Ni": 0.09, "Rh": -0.19, "Cu": 0.05}, "charges_of_unlike_sites_e": {"Cu1": 0.09, "Cu2": 0.0}, "mean_basin_volumes_Å3": {"Ni": 10.8, "Rh": 14.4, "Cu": 11.3}}, "structure": {"cell": {"a": 2.627, "c": 6.922}, "sites": [["Ni", "1a", 0, 0, 0], ["Rh", "1b", 0.5, 0.5, 0.2486], ["Cu", "1a", 0, 0, 0.5186], ["Cu", "1b", 0.5, 0.5, 0.7602]], "relaxed_in": "r²SCAN", "starting_structure": "a calculated one from the Alexandria database"}, "ground_state": {"method": "r²SCAN", "program": "our DFT code", "energy_above_hull_meV_per_atom": 40, "magnetic_order": "ferromagnetic", "kind_of_order_is_decided_in_this_method": false}, "notes_on_the_results": {"notes": ["The remaining notes are on the crystal's structure and ground state.", "The magnetic order is undecided, since the lowest states are too close to rank with confidence.", "The ground state leaves out spin–orbit coupling, which is strong on Rh, and can change or remove the moments, and with them the order and any gap."]}, "run_times": {"this_property": ["Our DFT code, r²SCAN single point with Bader charges (4 atoms, 4,704 k-points, spin-polarised): 3.4 min on 4 vCPUs (AMD EPYC)."]}}